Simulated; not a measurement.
{"formula": "TiNbV", "space_group": "P4/nmm", "property": "relaxed structure and formation energy", "method": {"name": "r²SCAN", "program": "dft", "known_error": "On magnetic metals in our tests, it missed measured formation enthalpies by 0.08 eV per atom and volumes by 2% on average. Its competing phases and elements may have used any of our builds. Put on one zero, their energies agreed within 0.13 meV per atom in nine of ten, but about one magnetic run in fifty ended in another state."}, "notes": ["A learned potential took the relaxation's first steps, and DFT finished it. No distortion of lower symmetry was looked for, except any that an order of spins or orbitals brings, so the crystal may be unstable against one.", "The hull is built from a list of measured and predicted phases of these elements, in the same method. Most of those were relaxed by a learned potential and then loosely by DFT, which in a few left the potential's cell as it was.", "In our tests the cohesive energies of 22 transition metals missed by 0.4 eV per atom on average, and a compound carries its elements' errors in proportion.", "The states at the Fermi level are averaged over about 0.1 eV.", "The formation energy is relative to ω-Ti (lower in r²SCAN than its usual form), bcc Nb and bcc V.", "Our list of phases has no other structure of this formula, so none was compared.", "r²SCAN can give a metal moments that are too large, or that the real one lacks, and can choose the wrong order.", "r²SCAN's large moments on V made several metals' volumes over 5% too large in our tests."], "structure": {"origin_choice": 2, "cell": {"a": 3.266, "c": 9.347}, "sites": [["Ti", "2c", 0.25, 0.25, 0.2373], ["Nb", "2c", 0.25, 0.25, 0.5826], ["V", "2c", 0.25, 0.25, 0.9327]], "relaxed_in": "r²SCAN", "before_relaxation": {"source": "a calculated one from the Alexandria database", "space_group": "P4/nmm", "origin_choice": 2, "cell": {"a": 3.206, "c": 9.541}, "sites": [["Ti", "2c", 0.25, 0.25, 0.2348], ["Nb", "2c", 0.25, 0.25, 0.587], ["V", "2c", 0.25, 0.25, 0.9403]]}}, "values": {"formation_energy_eV_per_atom": 0.037, "energy_above_hull_meV_per_atom": 68, "cohesive_energy_eV_per_atom": 5.23, "band_gap_eV": 0.0, "states_at_fermi_level_per_eV_per_atom": 1.01, "unenhanced_sommerfeld_coefficient_mJ_per_K2_per_mol_of_atoms": 2.38, "density_g_per_cm3": 6.39, "volume_Å3_per_atom": 16.61, "magnetic_order": "antiferromagnetic", "kind_of_order_is_decided_in_this_method": true, "net_moment_μB_per_formula_unit": 0.0, "dimensions_of_bonding": 3, "is_polar": false, "nearest_neighbours_Å": {"V–V": 2.63, "Nb–Nb": 2.78, "Ti–V": 2.8}, "neighbours": {"Ti": "5 V (4 at 2.80 and 1 at 2.85 Å), 5 Nb (4 at 2.86 and 1 at 3.23 Å) and 4 Ti at 3.27 Å", "Nb": "8 Nb (4 at 2.78 and 4 at 3.27 Å), 5 Ti (4 at 2.86 and 1 at 3.23 Å) and 1 V at 3.27 Å", "V": "8 V (4 at 2.63 and 4 at 3.27 Å), 5 Ti (4 at 2.80 and 1 at 2.85 Å) and 1 Nb at 3.27 Å"}, "lowest_mixture_of_other_formulas": [{"formula": "NbV2", "space_group": "P6_3/mmc", "share_of_atoms": 0.5, "formation_energy_eV_per_atom": -0.063, "structure_is_by_analogy": true}, {"formula": "Ti", "share_of_atoms": 0.333}, {"formula": "Nb", "share_of_atoms": 0.167}], "energy_above_that_mixture_meV_per_atom": 68}, "run_times": {"relaxation_and_ground_state": ["The learned potential PET-OMat, first guess at the structure, which DFT may not use (6 atoms): 8 s on 4 vCPUs (AMD EPYC).", "r²SCAN single point, 26 runs: from 8 s (6 atoms, 100 k-points, spin-polarised) to 60 s (12 atoms, 200 k-points, spin-polarised, light settings) on 4 vCPUs (Intel Xeon), summing to 10 min.", "r²SCAN single point, 2 runs (12 atoms, 512 k-points, spin-polarised): 18 to 32 s each on 16 vCPUs.", "r²SCAN relaxation, 10 runs (spin-polarised): from 12 s (6 atoms, 384 k-points, 5 steps) to 34 s (12 atoms, 243 k-points, 7 steps) on 16 vCPUs, summing to 3.0 min.", "r²SCAN single point with band energies (6 atoms, 864 k-points, bands at 205 k-points, spin-polarised): 13 s on 16 vCPUs (AMD EPYC).", "Together these used 1.8 vCPU-hours."]}}